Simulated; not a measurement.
{"formula": "LaBiV2O8", "space_group": "I-4m2", "property": "refractive index and optical absorption", "method": {"name": "r²SCAN with spin–orbit coupling, by independent particles, with the shift that would give HSE06's gap without the coupling, and without excitons, local fields or phonons", "program": "dft", "known_error": "In our tests it missed 15 measured gaps of compounds of Tl, Pb or Bi by 0.4 eV on average, mostly too low, and eight refractive indices were 4% too high."}, "notes": ["Each transition is smeared by 0.1 eV, which limits how well an onset is placed.", "r²SCAN misplaces the f levels of La, so the transitions from or to them are unreliable.", "The onsets share the error of HSE06's gap. In our tests on 35 oxides of early transition metals to which it gave over 4 eV, HSE06's gap was always wider than the measured one, mostly an edge of absorption, by 1.0 eV on average.", "The remaining notes are on the crystal's structure and ground state.", "With spin–orbit coupling a gap in r²SCAN is usually too narrow, so it needn't be nearer the real one than the gap without."], "values": {"refractive_index_at_long_wavelengths": 2.16, "electronic_permittivity": 4.65, "refractive_index_at_589_nm": 2.23, "refractive_index_at_589_nm_by_polarisation": {"across c": 2.15, "along c": 2.39}, "birefringence_at_long_wavelengths": 0.208, "birefringence_at_589_nm": 0.234, "abbe_number": 21, "onset_of_direct_absorption_at_1_per_μm_eV": 4.42, "onset_above_band_gap_eV": 0.22, "onset_of_direct_absorption_at_10_per_μm_eV": 4.45, "direct_absorption_at_589_nm_per_μm": 0, "efficiency_of_an_ideal_solar_cell_0.5_μm_thick_by_direct_absorption_percent": 0.0}, "structure": {"cell": {"a": 7.389, "c": 6.494}, "sites": [["La", "2a", 0, 0, 0], ["Bi", "2c", 0, 0.5, 0.25], ["V", "2b", 0, 0, 0.5], ["V", "2d", 0, 0.5, 0.75], ["O", "8i", 0.1804, 0, 0.6656], ["O", "8i", 0.323, 0, 0.0799]], "relaxed_in": "r²SCAN", "starting_structure": "a calculated one from the Materials Project"}, "ground_state": {"method": "r²SCAN", "program": "dft", "energy_above_hull_meV_per_atom": 7, "magnetic_order": "none"}, "notes_on_the_results": {"notes": ["Every transition is moved up by 1.05 eV, which without the coupling would make the least direct gap 4.70 eV, as in HSE06. The coupling narrows r²SCAN's least direct gap by 0.28 eV, to 3.37 eV, which the shift makes 4.42 eV. It narrows r²SCAN's band gap by 0.25 eV, and the same change turns the 4.46 eV in HSE06 into 4.20 eV.", "Up to 11 eV, the mean ε₂, smoothed, has peaks of 6.2 at 5.5 eV and 6.8 at 7.0 eV.", "Without the coupling, by the same functional and shift, absorption would reach 1 per μm at 4.70 eV, which is 0.24 eV above its band gap of 4.46 eV; the index at 589 nm would be 2.20; the Abbe number would be 23.2; a film's efficiency would be 0.0%.", "HSE06's own gap with the coupling is 4.07 eV, where this spectrum takes 4.20.", "The remaining notes are on the crystal's structure and ground state.", "Without spin–orbit coupling, a wide gap in r²SCAN of an oxide of Bi is typically within about 10% of the measured edge of absorption."]}, "run_times": {"this_property": ["r²SCAN single point (12 atoms, 45 k-points): 8 s on 4 vCPUs (AMD EPYC).", "HSE06 single point with band energies (12 atoms, 3×3×3 k-mesh, bands at 7 k-points): 25 s on 16 vCPUs (AMD EPYC).", "r²SCAN+SOC single point with band energies (12 atoms, 45 k-points, with a search for the band edges over many further k-points): 20 s on 16 vCPUs (AMD EPYC).", "r²SCAN+SOC single point with independent-particle optics (12 atoms, 5×5×5 k-mesh, 25×25×25 k-mesh for the optics, 120 empty bands): 44 min on 32 vCPUs (AMD EPYC).", "r²SCAN single point with independent-particle optics (12 atoms, 5×5×5 k-mesh, 25×25×25 k-mesh for the optics, 60 empty bands): 8.4 min on 16 vCPUs (AMD EPYC).", "r²SCAN single point with independent-particle optics (12 atoms, 5×5×5 k-mesh, 60 empty bands): 1.7 min on 4 vCPUs (AMD EPYC).", "Together these used 26 vCPU-hours."]}}